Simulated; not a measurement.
{"formula": "YbB6", "space_group": "Pm-3m", "property": "the gap and the moments in HISS, a hybrid with two range separations", "method": {"name": "a middle-range hybrid, starting from the crystal as relaxed in r²SCAN", "program": "dft", "run_in": "HISS", "in_general": "HISS has exact exchange only at middle range (Lucero et al., 2012). Spin–orbit coupling and zero-point motion are left out. Allowing for those, in our tests it usually beat HSE06 in main-group semiconductors above 1.5 eV (tetrahedral ones mostly within 0.3), copper and silver halides, and wide-gap ionic crystals, though there it stays too narrow. Narrower gaps were too wide, and transition-metal oxides' by up to 3 eV. The DFT code gives the levels and the moments, and our own scripts find the band edges among them.", "caveats": ["The authors of HISS fitted its three parameters partly to the band gaps of a small set of solids, and this crystal may have been among them."]}, "notes": ["The DFT code calculated the crystal as relaxed in r²SCAN, with no atom moved, in HISS, which has exact exchange only at middle range, on PBE: at most 36%, where two electrons are 0.8 Å apart, and none where they meet or are far apart.", "The ground state has no moments and none were allowed here, so a gap that needs them would be missed."], "structure": {"cell": {"a": 4.111}, "sites": [["Yb", "1a", 0, 0, 0], ["B", "6f", 0.2006, 0.5, 0.5]], "relaxed_in": "r²SCAN", "starting_structure": "a calculated one from the Materials Project"}, "values": {"band_gap_by_HISS_in_eV": 0, "excess_of_the_least_direct_gap_over_the_band_gap_by_HISS_in_eV": null}, "notes_on_the_results": {"notes": ["Band gap (HISS): none, or under 0.05 eV. The band edges aren't followed once the gap has closed, so how far the bands overlap or have crossed is unknown.", "Band gap (r²SCAN): none, as the valence and conduction bands overlap, by at least 0.04 eV. The density of states at the Fermi level, averaged over about 0.1 eV, is 0.25 per eV per atom."]}, "run_times": {"this_calculation": ["HISS single point with band energies, 2 runs (7 atoms, 256 k-points): 24 s (bands at 4 k-points) and 68 s (bands at 9 k-points) on 16 vCPUs (AMD EPYC)."]}}